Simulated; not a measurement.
{"formula": "La2CoPtO6", "space_group": "P2_1/c", "property": "surface energy and band edges", "of": {"face": "(0 1 0)", "termination": "2 O, with La at 0.90 Å beneath it as cut"}, "method": {"name": "r²SCAN+U (U = 2.3 eV on Co) on a slab", "program": "dft"}, "notes": ["The cut breaks 13.6 La–O (2.51 to 2.67 Å), 4.5 Co–O (2.09 Å) and 4.5 Pt–O (2.03 Å) bonds per nm², for the two new faces together.", "In the slab, the orbitals that have a U started from the crystal's own filling. The free atoms were slightly shaken. The outer ions' other fillings weren't searched, and one may lie lower.", "The slab is bare and stoichiometric. A learned potential (PET-OMat) chose its cut and starting positions, from which r²SCAN+U relaxed it.", "The values leave out spin–orbit coupling.", "The remaining notes are on the crystal's structure and ground state.", "In our tests on oxides, the gap in r²SCAN with a U missed measured ones by 0.5 eV on average, and was about as often too wide as too narrow.", "r²SCAN+U can choose the wrong magnetic order, or give one to a crystal that really has none."], "caution": "Some of these results are doubtful; see the notes after them.", "values": {"surface_energy_J_per_m2": null, "ionisation_energy_eV": null, "electron_affinity_eV": null}, "structure": {"cell": {"a": 5.576, "b": 5.719, "c": 9.688, "beta": 125.13}, "sites": [["La", "4e", 0.2385, 0.0482, 0.7501], ["Co", "2a", 0, 0, 0], ["Pt", "2d", 0.5, 0, 0.5], ["O", "4e", 0.1611, 0.2022, 0.4543], ["O", "4e", 0.251, 0.7105, 0.4518], ["O", "4e", 0.3403, 0.024, 0.2521]], "relaxed_in": "r²SCAN+U (U = 2.3 eV on Co)", "starting_structure": "a calculated one from the Open Quantum Materials Database", "slab": {"atoms": 80, "thickness_A": 11.4, "surface_cell": {"a": 9.69, "b": 9.69, "gamma": 109.7}}}, "ground_state": {"method": "r²SCAN+U", "program": "dft", "energy_above_hull_meV_per_atom": 0, "magnetic_order": "antiferromagnetic"}, "notes_on_the_results": {"notes": ["The slab, or the cell that it's set against, may not have kept the crystal's state of spins and orbitals, since the slab has under a quarter of that cell's gap. So its figures are unreliable, and none is given as a value."], "on_the_method": {"known_error": "None applies, since it gives no value."}}, "run_times": {"this_property": ["The learned potential PET-OMat, first guess at the structure, which DFT may not use (40 atoms): 12 s on 4 vCPUs (AMD EPYC).", "The learned potential PET-OMat, screening and relaxations of candidate slabs, 5 runs: from 1.9 min (at most 96 atoms, 1 face) to 9.7 min (at most 200 atoms, 9 faces) on 16 vCPUs (AMD EPYC), summing to 19 min.", "r²SCAN+U relaxation in a fixed cell, 6 runs (spin-polarised): from 2.3 min (40 atoms, 32 k-points, 5 steps) to 8.7 min (80 atoms, 6 k-points, cell with vacuum, 7 steps) on 16 vCPUs, summing to 32 min.", "r²SCAN+U single point, 12 runs (spin-polarised): from 26 s (40 atoms, 40 k-points) to 15 min (120 atoms, 8 k-points, cell with vacuum) on 16 vCPUs (AMD EPYC), summing to 46 min.", "r²SCAN+U single point (120 atoms, 50 k-points, spin-polarised, cell with vacuum): 33 min on 32 vCPUs (Intel Xeon).", "r²SCAN+U single point with band energies (40 atoms, 18 k-points, bands at 1 k-point, spin-polarised): 17 s on 16 vCPUs (AMD EPYC).", "HSE06 single point with band energies (40 atoms, 18 k-points, bands at 2 k-points, spin-polarised): 2.7 min on 32 vCPUs (AMD EPYC).", "Together these used 45 vCPU-hours.", "These runs were for 4 cuts of its faces together."]}}